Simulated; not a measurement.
{"series": "Ru(C6H6)(chd)* → Ru(cyclo[CH2CHCHCHCHCH])(C6H6)* + H* (chd is 1,3-cyclohexadiene, C6H8) (C6H6 is benzene, C6H6) on Ru(10-15)", "what_changes": "the layer that covers the face", "about": "These values are gathered from the members' own records, and the series may have further members that aren't given here. A pair of members is compared in the methods that have both. The methods disagree on it if two put it in opposite orders, each by more than any stated margin, and it's otherwise too close to tell if one is within that margin. Signs are counted likewise. A percentage is null where the mean size is within the margin. Agreement between methods doesn't show that they're right.", "quantities": [{"quantity": "the top above the free molecule, in eV", "methods_and_checks": ["Plane-wave PAW DFT. rev-vdW-DF2 made the structures and vibrations, from starts that learned potentials proposed, and r²SCAN+rVV10, optB88-vdW and RPBE are single points on those structures. optB88-vdW is close kin to rev-vdW-DF2, so their agreement shows little. RPBE has no dispersion, so it binds large fragments too weakly, to the slab and to each other. A star marks what is adsorbed. Energies are electronic, with no zero-point energy unless they say so. PET-MAD ran with D3 dispersion. A covered cell keeps its whole layer, and no barrier to getting through that is counted. Against 15 barriers of small molecules on Ru, Rh, Ir and NiAl, derived from measurements (three are those of functionals that match molecular beams, one of them RPBE), the mean absolute error was 0.41 eV (46% of the mean size) in rev-vdW-DF2, 0.50 (55%) in r²SCAN+rVV10, 0.35 (39%) in optB88-vdW and 0.16 (18%) in RPBE. On average rev-vdW-DF2 put the 7 from the gas 0.56 eV (77%) too low, the 5 splittings on the surface 0.29 eV (31%) too low and the 3 recombinations 0.28 eV (22%) too high. In rev-vdW-DF2, 29 differences between them of over 0.2 eV (0.87 on average) were 58% off, and 86% had the right sign. So rev-vdW-DF2 missed our pass mark (0.2 eV and 25%, with differences under 50% off and 85% right in sign). RPBE met it. Trends between faces are barely tested. No measured case had a halogen, a precursor or a large ligand, or was on Mo or a silicide. That check is of clean faces. Among spectators only two values were checked, water's binding among O on Ru and CO's barrier to burning among O on Rh (with 0.44 of a layer, against the measured 0.5), and the mean absolute error was 0.18 eV (20% of the mean size) in rev-vdW-DF2, 0.33 (37%) in r²SCAN+rVV10, 0.18 (21%) in optB88-vdW and 0.27 (30%) in RPBE. These are too few for a pass."], "members": [{"member": "none", "note": "The reactants are still whole on both sides of this saddle, so it only changes how they're bound.", "rev-vdW-DF2": -3.66, "r²SCAN+rVV10": -4.27, "optB88-vdW": -3.34, "RPBE": -0.41}, {"member": "chd*, 2 in the cell, or 1.2 a nm² (chd is 1,3-cyclohexadiene, C6H8)", "note": "The reactants are still whole on both sides of this saddle, so it only changes how they're bound.", "rev-vdW-DF2": -2.91, "r²SCAN+rVV10": -3.35, "optB88-vdW": -2.71, "RPBE": 0.37}, {"member": "CO*, 10 in the cell, or 5.9 a nm²", "note": "Its own record lists doubts.", "rev-vdW-DF2": -3.44, "r²SCAN+rVV10": -4.05, "optB88-vdW": -3.23, "RPBE": 0.92}, {"member": "NH*, 10 in the cell, or 5.9 a nm²", "note": "The reactants are still whole on both sides of this saddle, so it only changes how they're bound. Its own record lists doubts. ", "rev-vdW-DF2": -1.15, "r²SCAN+rVV10": -1.55, "optB88-vdW": -1.04, "RPBE": 1.97}, {"member": "O*, 10 in the cell, or 5.9 a nm²", "note": "Its own record lists doubts. ", "rev-vdW-DF2": -2.68, "r²SCAN+rVV10": -3.03, "optB88-vdW": -2.64, "RPBE": 0.39}, {"member": "H*, 20 in the cell, or 11.8 a nm²", "note": "The reactants are still whole on both sides of this saddle, so it only changes how they're bound. Its own record lists doubts.", "rev-vdW-DF2": -2.01, "r²SCAN+rVV10": -2.41, "optB88-vdW": -1.66, "RPBE": 1.22}], "agreement": {"margin": 0.05, "all methods but RPBE": {"on_each_member's_sign": {"agree": 6, "disagree": 0}, "on_each_pair's_order": {"agree": 15, "disagree": 0}}, "all methods": {"on_each_member's_sign": {"agree": 1, "disagree": 5}, "on_each_pair's_order": {"agree": 12, "disagree": 2, "too_close_to_tell": 1}}, "r²SCAN+rVV10 against rev-vdW-DF2": {"on_each_member's_sign": {"agree": 6, "disagree": 0}, "on_each_pair's_order": {"agree": 15, "disagree": 0}, "mean_difference": -0.468, "mean_absolute_difference_as_percent_of_the_mean_size": 17.7, "mean_absolute_difference_in_changes_between_members_as_percent_of_their_mean_size": 11.5}, "optB88-vdW against rev-vdW-DF2": {"on_each_member's_sign": {"agree": 6, "disagree": 0}, "on_each_pair's_order": {"agree": 15, "disagree": 0}, "mean_difference": 0.205, "mean_absolute_difference_as_percent_of_the_mean_size": 7.8, "mean_absolute_difference_in_changes_between_members_as_percent_of_their_mean_size": 12.8}, "RPBE against rev-vdW-DF2": {"on_each_member's_sign": {"agree": 1, "disagree": 5}, "on_each_pair's_order": {"agree": 12, "disagree": 2, "too_close_to_tell": 1}, "mean_difference": 3.39, "mean_absolute_difference_as_percent_of_the_mean_size": 128.1, "mean_absolute_difference_in_changes_between_members_as_percent_of_their_mean_size": 40.7}}}]}